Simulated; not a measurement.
{"formula": "Ac2Pt3GaSi4", "space_group": "P-4m2", "property": "optical response and colour of a metal", "method": {"name": "r²SCAN", "program": "dft", "known_error": "In our tests on 21 metals, its reflectance near 633 nm missed the measured one by 4 percentage points in the median, but by 19 to 28 in copper, TiN and AuAl₂, and in an earlier test by 38 in VN."}, "notes": ["The spectrum is that of independent particles, without local fields or spin–orbit coupling. The free electrons' damping isn't calculated, but taken as 0.1 eV. The transitions between bands are smeared by 0.1 eV, and their lifetimes, which would smooth peaks and dips, are left out.", "A reflectance is a flat surface's at normal incidence, and the colour is that of its mirror reflection in daylight. They and ε are means over polarisations. The film is free-standing and has that mean ε, and the sunlight is AM1.5G. The sphere is far smaller than the wavelength, and a value for a range is a mean over photon energy.", "The lowest plasmon is taken as the first energy at which ε₁ rises through zero with an ε₂ under 2, or under 5 if that zero is sharp. The strongest peak of energy loss can lie far higher. Over 8 eV ε₁ often grazes zero, so the plasmon can be many eV wide, and another zero could have counted. Its energy hasn't been tested against measurement."], "values": {"unscreened_plasma_energy_of_free_electrons_eV": 4.44, "least_unscreened_plasma_energy_over_polarisations_eV": 2.19, "polarisation_of_plasmon_and_onset": "across c", "lowest_plasmon_eV": 14.96, "interband_onset_eV": null, "reflectance_percent": {"450 nm": 43, "550 nm": 49, "633 nm": 49, "650 nm": 49}, "permittivity_at_633_nm": {"ε1": 0.49, "ε2": 16}, "interband_ε2": {"0.5 eV": 75, "0.75 eV": 31, "1 eV": 19, "1.25 eV": 20, "1.5 eV": 18, "2 eV": 15, "3 eV": 12, "5 eV": 8.8}, "colour_CIELAB": {"L*": 75, "a*": 0, "b*": 6, "C*": 6}, "sunlight_absorbed_by_an_opaque_piece_percent": 44, "daylight_through_a_10_nm_film_percent": 31, "width_of_hyperbolic_range_eV": 0.0, "absorption_of_a_small_sphere_in_water_um2_per_um3": {"400 to 700 nm": 17, "700 to 1350 nm": 7.3}, "mean_interband_ε2_from_800_to_2500_nm": 28}, "structure": {"cell": {"a": 4.377, "c": 10.084}, "sites": [["Ac", "2g", 0, 0.5, 0.2529], ["Pt", "1a", 0, 0, 0], ["Pt", "2g", 0, 0.5, 0.6154], ["Ga", "1b", 0.5, 0.5, 0], ["Si", "1c", 0.5, 0.5, 0.5], ["Si", "1d", 0, 0, 0.5], ["Si", "2g", 0, 0.5, 0.8653]], "relaxed_in": "r²SCAN", "starting_structure": "a calculated one from the Alexandria database"}, "ground_state": {"method": "r²SCAN", "program": "dft", "energy_above_hull_meV_per_atom": 0, "magnetic_order": "none"}, "notes_on_the_results": {"notes": ["The free electrons' plasma energy is 4.44 eV (5.2 across c and 2.2 along c). The plasmon is given for light polarised across c, where the crystal conducts best. That polarisation's ε₁ first rises through zero at 1.74 eV, but with an ε₂ of 16 that is too damped to count as a plasmon. The lowest zero that is sharp, or has little loss, is the plasmon at 14.96 eV.", "For light polarised across c, the ε₂ of the transitions between bands is already over 1 at 0.3 eV, the lowest energy that is looked at, so no onset is given. A clear window, in which it stays under 1 just above the plasmon, is looked for only where the plasmon lies under 5 eV.", "At 633 nm, by axis, ε is −2.2 + 18i across c and 5.8 + 11i along c. Depending on the polarisation, it reflects 55% across c and 39% along c, a contrast of 16 points.", "The absorption of a small sphere of it in water has no strong, clear peak between 0.5 and 5 eV, but rises to 55 μm² per μm³ by 5 eV. The sphere's plasmon needs ε₁ near −3.5 and a small ε₂.", "From 1.86 eV to 2.42 eV, ε₁ is negative for one polarisation and positive for another, and that is the widest of several such stretches. But to count as hyperbolic it has to be larger in size than ε₂ in both, and no such range is 0.05 eV wide. Within that stretch it comes nearest at 2.20 eV, where ε is −3.1 + 14i across c and 7.0 + 16i along c."]}, "run_times": {"this_property": ["r²SCAN single point with independent-particle optics (10 atoms, 294 k-points, 96 empty bands, k·p interpolation between the k-points): 81 min on 4 vCPUs (Intel Xeon)."]}}